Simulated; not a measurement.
{"formula": "TiCoPt", "space_group": "Cmcm", "property": "magnetic moments under pressure", "method": {"name": "r²SCAN, from cells of slightly less and more volume with the shape and atoms relaxed, at 0 K", "program": "dft", "known_error": "In our tests of r²SCAN on three strongly magnetic metals, the net moment's fall with pressure was within 12% of the measured one in two of them, but three times too small in YFe₂, and in 29 crystals whose d ln m/d ln V was 1 or more, another meta-GGA found no magnetic order in half, and typically differed by a factor of two in the rest."}, "notes": ["The values leave out spin–orbit coupling.", "The remaining notes are on the crystal's structure and ground state.", "r²SCAN puts the magnetic metals Cr, Fe and Co too low in energy beside many of their compounds, so one that has been made can seem unstable, most of all where that element is among its competing phases.", "r²SCAN can give a metal moments that are too large, or that the real one lacks, and can choose the wrong order."], "structure": {"cell": {"a": 3.725, "b": 11.405, "c": 3.883}, "sites": [["Ti", "4c", 0, 0.1049, 0.25], ["Co", "4c", 0, 0.7485, 0.25], ["Pt", "4c", 0, 0.4129, 0.25]], "relaxed_in": "r²SCAN", "starting_structure": "a calculated one from the Alexandria database"}, "values": {"log_moment_slope_with_log_volume": 3.62, "hydrostatic_bulk_modulus_GPa": 189}, "ground_state": {"method": "r²SCAN", "program": "dft", "energy_above_hull_meV_per_atom": 59, "magnetic_order": "antiferromagnetic"}, "notes_on_the_results": {"notes": ["With 2% less and more volume (steps of 0.02 in ln V), and the shape and atoms relaxed, in the same magnetic order, the pressure changes by +3.95 and −3.59 GPa, which is a bulk modulus of 189 GPa. Each 1% of volume changes a by 0.31%, b by 0.31% and c by 0.38%.", "The integral of the spin density's size, which is 0.69 μB per atom, changes by −7.42% when squeezed and by +7.06% when stretched, so d ln m/d ln V is 3.62."]}, "run_times": {"this_property": ["r²SCAN relaxation in a fixed cell, 6 runs (12 atoms, 540 k-points, spin-polarised): from 16 s (3 steps) to 56 s (4 steps) on 16 vCPUs, summing to 3.6 min."]}}